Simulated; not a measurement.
{"formula": "Na2CuF4", "space_group": "P2_1/c", "property": "magnetic ground state among collinear orders", "method": {"name": "r²SCAN", "program": "dft", "known_error": "On insulators without a U in our tests, it told rightly whether a magnet has a net moment or is an antiferromagnet in 124 of 135, missed measured ordered moments by 0.4 μB on average, and gave an order to 9 of 22 that really have none. Its competing phases and elements may have used one too. Put on one zero, their energies agreed within 0.13 meV per atom in nine of ten, but about one magnetic run in fifty ended in another state."}, "notes": ["The moments are spins alone, and a site's is that within a sphere whose radius is about 0.4 of its atom's shortest bond.", "A label such as F1 counts that element's sites, in the structure's order."], "caution": "Some of these results are doubtful; see the notes after them.", "structure": {"cell": {"a": 3.271, "b": 9.197, "c": 5.592, "beta": 92.47}, "sites": [["Na", "4e", 0.4847, 0.1825, 0.5828], ["Cu", "2a", 0, 0, 0], ["F", "4e", 0.0103, 0.6918, 0.6254], ["F", "4e", 0.4243, 0.0503, 0.2354]], "relaxed_in": "r²SCAN", "starting_structure": "a measured one from the Crystallography Open Database"}, "values": {"magnetic_order": "ferromagnetic", "kind_of_order_is_decided_in_this_method": false, "net_moment_μB_per_formula_unit": 1.0, "magnetisation_T": 0.14, "site_moments_μB": {"Cu": 0.77, "F1": 0.06, "F2": 0.06}, "list_of_orders": [{"order": "spins opposed in none of the Cu–Cu pairs at 3.27 Å, all at 5.38 Å and none at 5.59 Å", "energy_meV_per_magnetic_atom": -0.1}, {"order": "spins opposed in none of the Cu–Cu pairs at 3.27 Å, half at 5.38 Å and none at 5.59 Å", "energy_meV_per_magnetic_atom": 0.0}, {"order": "spins opposed in none of the Cu–Cu pairs at 3.27 Å, half at 5.38 Å and all at 5.59 Å", "energy_meV_per_magnetic_atom": 0.0}, {"order": "parallel spins", "energy_meV_per_magnetic_atom": 0}, {"order": "spins opposed in all of the Cu–Cu pairs at 3.27 Å, none at 5.38 Å and none at 5.59 Å", "energy_meV_per_magnetic_atom": 0.7}]}, "ground_state": {"method": "r²SCAN", "program": "dft", "energy_above_hull_meV_per_atom": 0}, "notes_on_the_results": {"notes": ["By their coarse meshes of k-points, the list's energies can be several meV off.", "The lowest orders that were compared lie within 1 meV per magnetic atom of each other, so in this method the crystal would order only below about 10 K, if at all, unless other pairs of spins couple more strongly.", "Learned potentials relaxed some other structures of this formula and put them higher, and DFT didn't calculate them, so one may still be lower.", "The magnetic order is undecided, since the lowest states are too close to rank with confidence. One of them has opposed spins and no net moment, and the values are for another.", "No state is clearly lower than this one, of those found from ten collinear starts. The list's distances and energies, per Cu, are from rougher runs with fewer k-points, on the structure relaxed from parallel spins. With the full k-points, and relaxed only where that promised a gain, the best other state lies 0.1 meV per Cu lower. That is so slight that parallel spins are shown by convention. The gap depends on the order: in r²SCAN and on the same k-points, another state, with opposed spins and no net moment, has a gap that is 0.11 eV wider. In the rougher runs, an opposed order at +0.7 meV per Cu has a gap in r²SCAN that is 0.16 eV wider than parallel spins'. The list leaves out further states, from +0.8 up.", "Without a U, the gap in r²SCAN of a compound with moments on an open d shell can be several times too narrow."]}}